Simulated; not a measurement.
{"formula": "Sc2ZrCo5B2", "space_group": "P4/mbm", "property": "magnetic ground state among collinear orders", "method": {"name": "r²SCAN", "program": "dft", "known_error": "On metals of V to Ni other than oxides and halides in our tests, it told rightly whether a magnet has a net moment or is an antiferromagnet in 82 of 96, made strong magnets' net moments 14% too large on average, and gave moments to 13 of 22 that have no magnetic order. Its competing phases and elements may have used any of our builds. Put on one zero, their energies agreed within 0.13 meV per atom in nine of ten, but about one magnetic run in fifty ended in another state."}, "notes": ["The moments are spins alone, and a site's is that within a sphere whose radius is about 0.4 of its atom's shortest bond.", "A label such as Co1 counts that element's sites, in the structure's order.", "The polarisation is averaged over about 0.1 eV.", "Moments that are too large can reverse the polarisation's sign, as they do in iron.", "r²SCAN puts the magnetic metals Cr, Fe and Co too low in energy beside many of their compounds, so one that has been made can seem unstable, most of all where that element is among its competing phases.", "In our tests r²SCAN made most magnetic metals' net moments too large, a few by over half. A weak moment can be several times too large, and even a large one may not be real."], "caution": "Some of these results are doubtful; see the notes after them.", "structure": {"cell": {"a": 8.931, "c": 3.032}, "sites": [["Sc", "4g", 0.1744, 0.6744, 0], ["Zr", "2a", 0, 0, 0], ["Co", "2c", 0, 0.5, 0.5], ["Co", "8j", 0.0699, 0.2307, 0.5], ["B", "4g", 0.3821, 0.8821, 0]], "relaxed_in": "r²SCAN", "starting_structure": "a calculated one from the Alexandria database"}, "values": {"magnetic_order": "ferrimagnetic", "kind_of_order_is_decided_in_this_method": false, "net_moment_μB_per_formula_unit": 0.29, "magnetisation_T": 0.028, "site_moments_μB": {"Sc": -0.03, "Zr": [0.12, -0.12], "Co1": 0.58, "Co2": [0.69, -0.74]}, "spin_polarisation_at_fermi_level_percent": 14, "list_of_orders": [{"order": "the ground state's order (spins opposed in half of the Co1–Co2 pairs at 2.49 Å, none of the Co2–Co2 pairs at 3.04 Å and none of the Co1–Co1 pairs at 6.31 Å)", "energy_meV_per_magnetic_atom": -8.3}, {"order": "spins opposed in half of the Co1–Co2 pairs at 2.49 Å, none of the Co2–Co2 pairs at 3.04 Å and all of the Co1–Co1 pairs at 6.31 Å", "energy_meV_per_magnetic_atom": -7.8}, {"order": "spins opposed in 5/8 of the Co1–Co2 pairs at 2.49 Å, 1/4 of the Co2–Co2 pairs at 3.04 Å and none of the Co1–Co1 pairs at 6.31 Å", "energy_meV_per_magnetic_atom": -4.4}, {"order": "spins opposed in all of the Co1–Co2 pairs at 2.49 Å, none of the Co2–Co2 pairs at 3.04 Å and none of the Co1–Co1 pairs at 6.31 Å", "energy_meV_per_magnetic_atom": 0}]}, "ground_state": {"method": "r²SCAN", "program": "dft", "energy_above_hull_meV_per_atom": 66}, "notes_on_the_results": {"notes": ["Another order lies about as low in the rougher runs, and the net moment is small, so the kind of order isn't decided.", "By their coarse meshes of k-points, the list's energies can be several meV off.", "Spins are opposed in half of the Co1–Co2 pairs at 2.49 Å and in all of the Co2–Co2 pairs at 2.52 Å.", "This is the lowest state found from 78 collinear starts. The list's distances and energies, per Co, are from rougher runs with fewer k-points, on the structure relaxed from parallel spins. With the two compared states relaxed and with the full k-points, this state lies 7.7 meV per Co below the state that parallel spins led to. Some spins of a parallel start turned over by themselves, so there is no relaxed parallel state to compare with. The list leaves out further states, from −4.0 up."]}}